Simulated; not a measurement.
{"formula": "YAu2", "space_group": "I4/mmm", "property": "Bader charges", "method": {"name": "r²SCAN, with Bader's analysis of the density", "program": "our DFT code", "known_error": "In our tests on over 100 crystals, our DFT code's and VASP's mean charges of an element differed by 0.01 e in the median, and by about 0.3 e at most, in perchlorates, where our DFT code's match a calculation with all the electrons."}, "notes": ["A Bader charge is not an oxidation state: in a salt it's usually smaller, and in an alloy it also counts how the atoms share the space.", "Our own script averages the atoms' charges, and gives any maximum of the density on a bond between two like atoms of a non-metal or metalloid to those atoms.", "Electrons between the atoms, as in an electride, count as an atom's unless the density has a maximum there.", "The values leave out spin–orbit coupling."], "structure": {"cell": {"a": 3.727, "c": 9.014}, "sites": [["Y", "2a", 0, 0, 0], ["Au", "4e", 0, 0, 0.3347]], "relaxed_in": "r²SCAN", "starting_structure": "a calculated one from the Materials Project"}, "values": {"mean_charges_e": {"Y": 1.81, "Au": -0.91}, "mean_basin_volumes_Å3": {"Y": 14.2, "Au": 24.2}}, "ground_state": {"method": "r²SCAN", "program": "our DFT code", "energy_above_hull_meV_per_atom": 0, "magnetic_order": "none"}, "run_times": {"this_property": ["Our DFT code, r²SCAN single point with Bader charges (3 atoms, 3,888 k-points): 8 s on 4 vCPUs (AMD EPYC)."]}}